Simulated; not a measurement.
{"material": "amorphous Sc₀.₆Nd₀.₄O₁.₅ on 4H-SiC", "family": "amorphous insulators on GaN and silicon carbide", "design": {"channel": "4H-SiC", "host": "Sc", "guest": "Nd", "share": 0.4, "nitrogen": 0}, "what": "one periodic stack of amorphous Sc₀.₆Nd₀.₄O₁.₅ and 4H-SiC(0001), with two interfaces", "formula": "Nd15Sc23C120H24O69Si120", "method": "Quenched from the melt with the learned potential PET-MAD, and partly relaxed in r²SCAN (our DFT code) with the channel's inner planes held. The barriers use this stack's line-up, HSE06 edges for the channel, and dielectric-dependent PBE0 edges for the vibrating glass. The channel is two mirrored halves, whose backs are capped with hydrogen and face each other across a gap.", "check_against_measurements": {"summary": "Barriers for holes were compared with 18 photoemission values from three groups, mostly of simple oxides on GaN. A change of insulator within one group's values was 0.63 eV off, against 1.03 eV for predicting no change, but among the metal oxides alone it was hardly better than predicting no change. Barriers for electrons failed the same check (1.6 eV off, no better than no change), and oxynitrides, the interface's own dipole and the other properties are unchecked.", "properties": {"barrier for holes": {"bar": "missed, with an error in a change of 0.63 eV, where 0.5 was allowed and predicting no change gives 1.03", "least_change_taken_as_resolved": "0.65 eV"}}, "failed": {"barrier for electrons": "an error in a change of 1.63 eV, against a bar of 0.50 and 1.60 for predicting no change"}}, "known_limit": "Against 12 measured cases on GaN and SiC, ten of this method's conduction edges were within about 0.8 eV, as often high as low. MgO's was about 3 eV too low, and that of an oxide of Al and Ti 1.5 eV too high. So a change in the barrier for electrons between insulators was no better than predicting none. Where our DFT code holds a lanthanide's 4f shell in the core, it uses pslibrary's PAW files with an added f projector. That projector was set by agreement with VASP, so a repeat in VASP isn't wholly independent.", "caveats": ["The learned potential treated Nd as La. DFT has Nd with its 4f shell in the core, so the edges leave out any 4f levels.", "By our own rule, a cell is partly crystallised if its cations' strongest Bragg peak is over half a perfect crystal's. Glassy ones have 0.15 to 0.4 of it, and some lie between.", "The hybrid's gaps of these glasses can miss those of real films by about 2 eV either way. Silica's is 9.9 eV against a measured 8.9 (Afanas'ev and Stesmans, 2000), and MgO's barriers on GaN are 2.3 eV for holes and 0.1 for electrons, against a measured 1.2 and 2.8 (Supardan and colleagues, 2019)."], "quench_ps": 13.8, "partly_crystallised": false, "strongest_bragg_peak_of_the_cations": 0.291, "barriers_ev": {"electrons": -0.211, "holes": 2.611}, "r2scan_gap_at_one_k_point_ev": 2.165, "largest_force_left_ev_angstrom": 0.197, "structure_from_learned_potential": {"lattice_angstrom": [[9.228, 5.328, 0.0], [-9.228, 5.328, 0.0], [0.0, 0.0, 46.236]], "sites_fractional": [["Si", 0.0006, 0.5039, 0.5946], ["Si", 0.1666, 0.8414, 0.5931], ["Si", 1.0, 0.004, 0.594], ["Si", 0.1714, 0.3389, 0.5905], ["Si", 0.3364, 0.6664, 0.5929], ["Si", 0.3336, 0.1727, 0.5929], ["Si", 0.5072, 0.5059, 0.5915], ["Si", 0.6689, 0.8397, 0.5927], ["Si", 0.4961, 0.0022, 0.593], ["Si", 0.662, 0.3337, 0.5929], ["Si", 0.8345, 0.6687, 0.5949], ["Si", 0.8335, 0.1715, 0.5911], ["C", 0.1681, 0.6704, 0.5805], ["C", 0.3337, 0.0052, 0.5791], ["C", 0.1661, 0.1681, 0.579], ["C", 0.3382, 0.5039, 0.578], ["C", 0.5, 0.8368, 0.5798], ["C", 0.5001, 0.3359, 0.5784], ["C", 0.6724, 0.6743, 0.5793], ["C", 0.8349, 0.0048, 0.5789], ["C", 0.6643, 0.168, 0.5793], ["C", 0.8324, 0.501, 0.5806], ["C", 0.9979, 0.836, 0.5801], ["C", 0.0015, 0.3387, 0.5791], ["Si", 0.1666, 0.6671, 0.539], ["Si", 0.3334, 0.0008, 0.5383], ["Si", 0.1664, 0.1662, 0.5382], ["Si", 0.3343, 0.5009, 0.5378], ["Si", 0.4998, 0.8339, 0.5385], ["Si", 0.4999, 0.3335, 0.538], ["Si", 0.6683, 0.6683, 0.5385], ["Si", 0.8338, 0.0005, 0.5382], ["Si", 0.6658, 0.1667, 0.5382], ["Si", 0.8332, 0.5004, 0.539], ["Si", 0.9991, 0.8336, 0.5388], ["Si", 0.0001, 0.3347, 0.5382], ["C", 0.1667, 0.5, 0.5247], ["C", 0.3333, 0.8333, 0.5247], ["C", 0.1667, 1.0, 0.5247], ["C", 0.3333, 0.3333, 0.5247], ["C", 0.5, 0.6667, 0.5247], ["C", 0.5, 0.1667, 0.5247], ["C", 0.6667, 0.5, 0.5247], ["C", 0.8333, 0.8333, 0.5247], ["C", 0.6667, 1.0, 0.5247], ["C", 0.8333, 0.3333, 0.5247], ["C", 0.0, 0.6667, 0.5247], ["C", 0.0, 0.1667, 0.5247], ["Si", 0.1667, 0.5, 0.4838], ["Si", 0.3333, 0.8333, 0.4838], ["Si", 0.1667, 1.0, 0.4838], ["Si", 0.3333, 0.3333, 0.4838], ["Si", 0.5, 0.6667, 0.4838], ["Si", 0.5, 0.1667, 0.4838], ["Si", 0.6667, 0.5, 0.4838], ["Si", 0.8333, 0.8333, 0.4838], ["Si", 0.6667, 1.0, 0.4838], ["Si", 0.8333, 0.3333, 0.4838], ["Si", 0.0, 0.6667, 0.4838], ["Si", 0.0, 0.1667, 0.4838], ["C", 0.1667, 0.6667, 0.4701], ["C", 0.3333, 0.0, 0.4701], ["C", 0.1667, 0.1667, 0.4701], ["C", 0.3333, 0.5, 0.4701], ["C", 0.5, 0.8333, 0.4701], ["C", 0.5, 0.3333, 0.4701], ["C", 0.6667, 0.6667, 0.4701], ["C", 0.8333, 0.0, 0.4701], ["C", 0.6667, 0.1667, 0.4701], ["C", 0.8333, 0.5, 0.4701], ["C", 0.0, 0.8333, 0.4701], ["C", 0.0, 0.3333, 0.4701], ["Si", 0.1667, 0.6667, 0.4293], ["Si", 0.3333, 0.0, 0.4293], ["Si", 0.1667, 0.1667, 0.4293], ["Si", 0.3333, 0.5, 0.4293], ["Si", 0.5, 0.8333, 0.4293], ["Si", 0.5, 0.3333, 0.4293], ["Si", 0.6667, 0.6667, 0.4293], ["Si", 0.8333, 0.0, 0.4293], ["Si", 0.6667, 0.1667, 0.4293], ["Si", 0.8333, 0.5, 0.4293], ["Si", 0.0, 0.8333, 0.4293], ["Si", 0.0, 0.3333, 0.4293], ["C", 1.0, 0.5, 0.4158], ["C", 0.1667, 0.8333, 0.4158], ["C", 0.0, 0.0, 0.4158], ["C", 0.1667, 0.3333, 0.4158], ["C", 0.3333, 0.6667, 0.4158], ["C", 0.3333, 0.1667, 0.4158], ["C", 0.5, 0.5, 0.4158], ["C", 0.6667, 0.8333, 0.4158], ["C", 0.5, 1.0, 0.4158], ["C", 0.6667, 0.3333, 0.4158], ["C", 0.8333, 0.6667, 0.4158], ["C", 0.8333, 0.1667, 0.4158], ["Si", 1.0, 0.5, 0.3749], ["Si", 0.1667, 0.8333, 0.3749], ["Si", 0.0, 0.0, 0.3749], ["Si", 0.1667, 0.3333, 0.3749], ["Si", 0.3333, 0.6667, 0.3749], ["Si", 0.3333, 0.1667, 0.3749], ["Si", 0.5, 0.5, 0.3749], ["Si", 0.6667, 0.8333, 0.3749], ["Si", 0.5, 1.0, 0.3749], ["Si", 0.6667, 0.3333, 0.3749], ["Si", 0.8333, 0.6667, 0.3749], ["Si", 0.8333, 0.1667, 0.3749], ["C", 0.1667, 0.6667, 0.3612], ["C", 0.3333, 0.0, 0.3612], ["C", 0.1667, 0.1667, 0.3612], ["C", 0.3333, 0.5, 0.3612], ["C", 0.5, 0.8333, 0.3612], ["C", 0.5, 0.3333, 0.3612], ["C", 0.6667, 0.6667, 0.3612], ["C", 0.8333, 0.0, 0.3612], ["C", 0.6667, 0.1667, 0.3612], ["C", 0.8333, 0.5, 0.3612], ["C", 0.0, 0.8333, 0.3612], ["C", 0.0, 0.3333, 0.3612], ["H", 0.1667, 0.6667, 0.3381], ["H", 0.3333, 0.0, 0.3381], ["H", 0.1667, 0.1667, 0.3381], ["H", 0.3333, 0.5, 0.3381], ["H", 0.5, 0.8333, 0.3381], ["H", 0.5, 0.3333, 0.3381], ["H", 0.6667, 0.6667, 0.3381], ["H", 0.8333, 0.0, 0.3381], ["H", 0.6667, 0.1667, 0.3381], ["H", 0.8333, 0.5, 0.3381], ["H", 0.0, 0.8333, 0.3381], ["H", 0.0, 0.3333, 0.3381], ["Si", 0.9976, 0.4972, 0.0002], ["Si", 0.1691, 0.8347, 0.0005], ["Si", 0.001, 0.004, 0.0004], ["Si", 0.169, 0.3358, 0.9995], ["Si", 0.3361, 0.6657, 0.0002], ["Si", 0.3318, 0.166, 0.9995], ["Si", 0.5033, 0.4977, 0.9998], ["Si", 0.6669, 0.8316, 0.0001], ["Si", 0.5024, 0.9992, 0.9996], ["Si", 0.6663, 0.3315, 0.0011], ["Si", 0.8333, 0.6678, 0.0002], ["Si", 0.8328, 0.165, 0.9992], ["C", 0.1665, 0.6654, 0.013], ["C", 0.335, 0.9999, 0.0132], ["C", 0.1671, 0.1685, 0.0136], ["C", 0.3362, 0.5, 0.0134], ["C", 0.5002, 0.8327, 0.0137], ["C", 0.4996, 0.3308, 0.0139], ["C", 0.6677, 0.6657, 0.0137], ["C", 0.8336, 0.0, 0.0137], ["C", 0.6678, 0.1656, 0.0136], ["C", 0.8334, 0.5007, 0.0136], ["C", 0.0013, 0.8353, 0.0129], ["C", 0.9997, 0.3325, 0.0131], ["Si", 0.1667, 0.6664, 0.0543], ["Si", 0.3339, 0.0001, 0.0543], ["Si", 0.1668, 0.1672, 0.0544], ["Si", 0.334, 0.4999, 0.0543], ["Si", 0.4999, 0.8333, 0.0544], ["Si", 0.4996, 0.3328, 0.0545], ["Si", 0.6667, 0.6664, 0.0544], ["Si", 0.8334, 0.0003, 0.0544], ["Si", 0.6668, 0.1662, 0.0544], ["Si", 0.8332, 0.5002, 0.0546], ["Si", 0.0001, 0.8339, 0.0544], ["Si", 0.9998, 0.333, 0.0542], ["C", 0.1667, 0.5, 0.068], ["C", 0.3333, 0.8333, 0.068], ["C", 0.1667, 1.0, 0.068], ["C", 0.3333, 0.3333, 0.068], ["C", 0.5, 0.6667, 0.068], ["C", 0.5, 0.1667, 0.068], ["C", 0.6667, 0.5, 0.068], ["C", 0.8333, 0.8333, 0.068], ["C", 0.6667, 1.0, 0.068], ["C", 0.8333, 0.3333, 0.068], ["C", 0.0, 0.6667, 0.068], ["C", 0.0, 0.1667, 0.068], ["Si", 0.1667, 0.5, 0.1089], ["Si", 0.3333, 0.8333, 0.1089], ["Si", 0.1667, 1.0, 0.1089], ["Si", 0.3333, 0.3333, 0.1089], ["Si", 0.5, 0.6667, 0.1089], ["Si", 0.5, 0.1667, 0.1089], ["Si", 0.6667, 0.5, 0.1089], ["Si", 0.8333, 0.8333, 0.1089], ["Si", 0.6667, 1.0, 0.1089], ["Si", 0.8333, 0.3333, 0.1089], ["Si", 0.0, 0.6667, 0.1089], ["Si", 0.0, 0.1667, 0.1089], ["C", 0.1667, 0.6667, 0.1226], ["C", 0.3333, 0.0, 0.1226], ["C", 0.1667, 0.1667, 0.1226], ["C", 0.3333, 0.5, 0.1226], ["C", 0.5, 0.8333, 0.1226], ["C", 0.5, 0.3333, 0.1226], ["C", 0.6667, 0.6667, 0.1226], ["C", 0.8333, 0.0, 0.1226], ["C", 0.6667, 0.1667, 0.1226], ["C", 0.8333, 0.5, 0.1226], ["C", 0.0, 0.8333, 0.1226], ["C", 0.0, 0.3333, 0.1226], ["Si", 0.1667, 0.6667, 0.1634], ["Si", 0.3333, 0.0, 0.1634], ["Si", 0.1667, 0.1667, 0.1634], ["Si", 0.3333, 0.5, 0.1634], ["Si", 0.5, 0.8333, 0.1634], ["Si", 0.5, 0.3333, 0.1634], ["Si", 0.6667, 0.6667, 0.1634], ["Si", 0.8333, 0.0, 0.1634], ["Si", 0.6667, 0.1667, 0.1634], ["Si", 0.8333, 0.5, 0.1634], ["Si", 0.0, 0.8333, 0.1634], ["Si", 0.0, 0.3333, 0.1634], ["C", 1.0, 0.5, 0.1769], ["C", 0.1667, 0.8333, 0.1769], ["C", 0.0, 0.0, 0.1769], ["C", 0.1667, 0.3333, 0.1769], ["C", 0.3333, 0.6667, 0.1769], ["C", 0.3333, 0.1667, 0.1769], ["C", 0.5, 0.5, 0.1769], ["C", 0.6667, 0.8333, 0.1769], ["C", 0.5, 1.0, 0.1769], ["C", 0.6667, 0.3333, 0.1769], ["C", 0.8333, 0.6667, 0.1769], ["C", 0.8333, 0.1667, 0.1769], ["Si", 1.0, 0.5, 0.2178], ["Si", 0.1667, 0.8333, 0.2178], ["Si", 0.0, 0.0, 0.2178], ["Si", 0.1667, 0.3333, 0.2178], ["Si", 0.3333, 0.6667, 0.2178], ["Si", 0.3333, 0.1667, 0.2178], ["Si", 0.5, 0.5, 0.2178], ["Si", 0.6667, 0.8333, 0.2178], ["Si", 0.5, 1.0, 0.2178], ["Si", 0.6667, 0.3333, 0.2178], ["Si", 0.8333, 0.6667, 0.2178], ["Si", 0.8333, 0.1667, 0.2178], ["C", 0.1667, 0.6667, 0.2315], ["C", 0.3333, 0.0, 0.2315], ["C", 0.1667, 0.1667, 0.2315], ["C", 0.3333, 0.5, 0.2315], ["C", 0.5, 0.8333, 0.2315], ["C", 0.5, 0.3333, 0.2315], ["C", 0.6667, 0.6667, 0.2315], ["C", 0.8333, 0.0, 0.2315], ["C", 0.6667, 0.1667, 0.2315], ["C", 0.8333, 0.5, 0.2315], ["C", 0.0, 0.8333, 0.2315], ["C", 0.0, 0.3333, 0.2315], ["H", 0.1667, 0.6667, 0.2546], ["H", 0.3333, 0.0, 0.2546], ["H", 0.1667, 0.1667, 0.2546], ["H", 0.3333, 0.5, 0.2546], ["H", 0.5, 0.8333, 0.2546], ["H", 0.5, 0.3333, 0.2546], ["H", 0.6667, 0.6667, 0.2546], ["H", 0.8333, 0.0, 0.2546], ["H", 0.6667, 0.1667, 0.2546], ["H", 0.8333, 0.5, 0.2546], ["H", 0.0, 0.8333, 0.2546], ["H", 0.0, 0.3333, 0.2546], ["O", 0.0251, 0.5893, 0.6934], ["Sc", 0.7764, 0.8929, 0.8805], ["Nd", 0.7089, 0.2172, 0.8669], ["O", 0.6725, 0.3335, 0.9655], ["Sc", 0.9876, 0.1847, 0.8291], ["O", 0.6735, 0.8571, 0.6282], ["O", 0.566, 0.1349, 0.822], ["O", 0.3136, 0.6149, 0.6921], ["O", 0.2141, 0.9691, 0.8099], ["Sc", 0.2606, 0.1394, 0.7863], ["O", 0.1502, 0.3043, 0.9062], ["O", 0.6187, 0.9011, 0.8546], ["O", 0.526, 0.5144, 0.626], ["O", 0.09, 0.1687, 0.7924], ["Sc", 0.4305, 0.8017, 0.8821], ["Sc", 0.0048, 0.1777, 0.9397], ["O", 0.2909, 0.8713, 0.8644], ["Sc", 0.4474, 0.8075, 0.7125], ["O", 0.9901, 0.4978, 0.9639], ["O", 0.4942, 0.009, 0.6298], ["O", 0.9943, 0.0146, 0.6297], ["Nd", 0.4926, 0.4471, 0.7307], ["O", 0.5637, 0.7735, 0.9088], ["Nd", 0.6522, 0.0517, 0.7835], ["Sc", 0.4088, 0.0901, 0.7266], ["O", 0.8331, 0.1754, 0.627], ["O", 0.6637, 0.8306, 0.9655], ["O", 0.5519, 0.0306, 0.904], ["O", 0.9496, 0.3232, 0.8609], ["Nd", 0.7576, 0.8026, 0.7517], ["O", 0.4068, 0.556, 0.7983], ["Sc", 0.3864, 0.4526, 0.8363], ["O", 0.873, 0.0616, 0.743], ["O", 0.005, 0.0105, 0.9641], ["O", 0.7417, 0.4347, 0.8473], ["Sc", 0.8181, 0.498, 0.9403], ["Nd", 0.0384, 0.7613, 0.8732], ["O", 0.937, 0.8498, 0.7109], ["O", 0.7082, 0.8732, 0.7944], ["O", 0.3012, 0.8817, 0.7049], ["O", 0.4684, 0.2467, 0.7592], ["Nd", 0.6295, 0.4025, 0.8023], ["Nd", 0.3957, 0.5269, 0.929], ["O", 0.6927, 0.3849, 0.9066], ["Nd", 0.8105, 0.465, 0.6645], ["O", 0.4361, 0.3929, 0.8819], ["Nd", 0.0923, 0.1101, 0.7115], ["Sc", 0.1629, 0.6575, 0.9426], ["O", 0.6079, 0.5926, 0.8365], ["O", 0.9623, 0.0232, 0.8559], ["O", 0.2073, 0.0196, 0.7444], ["Sc", 0.0117, 0.8493, 0.9414], ["Sc", 0.6661, 0.0188, 0.6522], ["O", 0.342, 0.6547, 0.6283], ["Sc", 0.1252, 0.4619, 0.7131], ["Nd", 0.4916, 0.1724, 0.933], ["O", 0.1663, 0.3379, 0.9642], ["Sc", 0.5574, 0.7482, 0.8233], ["O", 0.6917, 0.5639, 0.7607], ["Nd", 0.2095, 0.1609, 0.8767], ["Nd", 0.7854, 0.7943, 0.6663], ["O", 0.1351, 0.3128, 0.6824], ["Sc", 0.6504, 0.9574, 0.9363], ["Sc", 0.0036, 0.2507, 0.764], ["O", 0.5678, 0.028, 0.7346], ["O", 0.999, 0.5081, 0.6305], ["O", 0.5145, 0.0055, 0.964], ["O", 0.3288, 0.6603, 0.9645], ["O", 0.8691, 0.0695, 0.6799], ["O", 0.1658, 0.8313, 0.9641], ["O", 0.6631, 0.1825, 0.6783], ["O", 0.8334, 0.1572, 0.9635], ["O", 0.8411, 0.6716, 0.9641], ["Sc", 0.1494, 0.4442, 0.876], ["O", 0.1686, 0.8572, 0.6278], ["O", 0.178, 0.3443, 0.6256], ["Sc", 0.0085, 0.1936, 0.648], ["O", 0.4256, 0.8316, 0.7997], ["O", 0.64, 0.5573, 0.6899], ["O", 0.8078, 0.7211, 0.8854], ["O", 0.506, 0.7071, 0.743], ["Sc", 0.7669, 0.1289, 0.7113], ["Sc", 0.6559, 0.5145, 0.8743], ["O", 0.5095, 0.4922, 0.9648], ["O", 0.1956, 0.3431, 0.7398], ["O", 0.182, 0.6174, 0.7473], ["O", 0.3961, 0.2863, 0.817], ["O", 0.3563, 0.616, 0.8559], ["O", 0.3415, 0.1827, 0.6283], ["O", 0.8772, 0.2342, 0.7982], ["O", 0.8404, 0.0338, 0.9128], ["O", 0.1797, 0.3169, 0.847], ["O", 0.1093, 0.9513, 0.9047], ["Nd", 0.2078, 0.7202, 0.6572], ["O", 0.4021, 0.2156, 0.6948], ["Sc", 0.3699, 0.9516, 0.8259], ["Sc", 0.4769, 0.1719, 0.6546], ["Sc", 0.3482, 0.6572, 0.7728], ["O", 0.9987, 0.6637, 0.9186], ["O", 0.918, 0.3176, 0.7278], ["O", 0.2367, 0.6223, 0.9058], ["O", 0.3284, 0.1613, 0.9646], ["Nd", 0.0827, 0.7584, 0.7312], ["Nd", 0.3677, 0.4754, 0.6593], ["O", 0.8357, 0.6628, 0.6309], ["O", 0.6053, 0.8762, 0.6857], ["O", 0.6458, 0.3213, 0.6288]]}, "structure_after_r2scan": {"lattice_angstrom": [[9.228, 5.328, 0.0], [-9.228, 5.328, 0.0], [0.0, 0.0, 46.236]], "sites_fractional": [["Si", 0.0012, 0.5008, 0.5932], ["Si", 0.1674, 0.8389, 0.5935], ["Si", 0.9988, 0.9997, 0.5935], ["Si", 0.1688, 0.3351, 0.5908], ["Si", 0.3344, 0.6635, 0.5936], ["Si", 0.3318, 0.1703, 0.5929], ["Si", 0.5059, 0.5048, 0.5931], ["Si", 0.6679, 0.8364, 0.5927], ["Si", 0.4955, 0.9996, 0.5928], ["Si", 0.6587, 0.3294, 0.5923], ["Si", 0.8333, 0.6643, 0.5958], ["Si", 0.8332, 0.1694, 0.5913], ["C", 0.168, 0.6687, 0.5803], ["C", 0.3331, 0.0034, 0.5792], ["C", 0.1649, 0.1657, 0.5789], ["C", 0.3366, 0.5011, 0.5788], ["C", 0.4987, 0.8335, 0.58], ["C", 0.4984, 0.3354, 0.5788], ["C", 0.6715, 0.6709, 0.5799], ["C", 0.8337, 0.0022, 0.579], ["C", 0.664, 0.1655, 0.5792], ["C", 0.8312, 0.4977, 0.5808], ["C", 0.9975, 0.8317, 0.5805], ["C", 0.0006, 0.3356, 0.5788], ["Si", 0.1669, 0.6669, 0.5389], ["Si", 0.3333, 0.0007, 0.5384], ["Si", 0.1664, 0.166, 0.5382], ["Si", 0.3343, 0.5003, 0.5382], ["Si", 0.4994, 0.8332, 0.5386], ["Si", 0.4994, 0.3337, 0.5382], ["Si", 0.6682, 0.6676, 0.5388], ["Si", 0.8335, 0.0001, 0.5383], ["Si", 0.6658, 0.1661, 0.5382], ["Si", 0.8328, 0.4999, 0.5389], ["Si", 0.9988, 0.8326, 0.539], ["Si", 1.0, 0.3339, 0.538], ["C", 0.1667, 0.5, 0.5247], ["C", 0.3333, 0.8333, 0.5247], ["C", 0.1667, 1.0, 0.5247], ["C", 0.3333, 0.3333, 0.5247], ["C", 0.5, 0.6667, 0.5247], ["C", 0.5, 0.1667, 0.5247], ["C", 0.6667, 0.5, 0.5247], ["C", 0.8333, 0.8333, 0.5247], ["C", 0.6667, 1.0, 0.5247], ["C", 0.8333, 0.3333, 0.5247], ["C", 0.0, 0.6667, 0.5247], ["C", 0.0, 0.1667, 0.5247], ["Si", 0.1667, 0.5, 0.4838], ["Si", 0.3333, 0.8333, 0.4838], ["Si", 0.1667, 1.0, 0.4838], ["Si", 0.3333, 0.3333, 0.4838], ["Si", 0.5, 0.6667, 0.4838], ["Si", 0.5, 0.1667, 0.4838], ["Si", 0.6667, 0.5, 0.4838], ["Si", 0.8333, 0.8333, 0.4838], ["Si", 0.6667, 1.0, 0.4838], ["Si", 0.8333, 0.3333, 0.4838], ["Si", 0.0, 0.6667, 0.4838], ["Si", 0.0, 0.1667, 0.4838], ["C", 0.1667, 0.6667, 0.4701], ["C", 0.3333, 0.0, 0.4701], ["C", 0.1667, 0.1667, 0.4701], ["C", 0.3333, 0.5, 0.4701], ["C", 0.5, 0.8333, 0.4701], ["C", 0.5, 0.3333, 0.4701], ["C", 0.6667, 0.6667, 0.4701], ["C", 0.8333, 0.0, 0.4701], ["C", 0.6667, 0.1667, 0.4701], ["C", 0.8333, 0.5, 0.4701], ["C", 0.0, 0.8333, 0.4701], ["C", 0.0, 0.3333, 0.4701], ["Si", 0.1667, 0.6667, 0.4293], ["Si", 0.3333, 0.0, 0.4293], ["Si", 0.1667, 0.1667, 0.4293], ["Si", 0.3333, 0.5, 0.4293], ["Si", 0.5, 0.8333, 0.4293], ["Si", 0.5, 0.3333, 0.4293], ["Si", 0.6667, 0.6667, 0.4293], ["Si", 0.8333, 0.0, 0.4293], ["Si", 0.6667, 0.1667, 0.4293], ["Si", 0.8333, 0.5, 0.4293], ["Si", 0.0, 0.8333, 0.4293], ["Si", 0.0, 0.3333, 0.4293], ["C", 1.0, 0.5, 0.4158], ["C", 0.1667, 0.8333, 0.4158], ["C", 0.0, 0.0, 0.4158], ["C", 0.1667, 0.3333, 0.4158], ["C", 0.3333, 0.6667, 0.4158], ["C", 0.3333, 0.1667, 0.4158], ["C", 0.5, 0.5, 0.4158], ["C", 0.6667, 0.8333, 0.4158], ["C", 0.5, 1.0, 0.4158], ["C", 0.6667, 0.3333, 0.4158], ["C", 0.8333, 0.6667, 0.4158], ["C", 0.8333, 0.1667, 0.4158], ["Si", 1.0, 0.5, 0.3749], ["Si", 0.1667, 0.8333, 0.3749], ["Si", 0.0, 0.0, 0.3749], ["Si", 0.1667, 0.3333, 0.3749], ["Si", 0.3333, 0.6667, 0.3749], ["Si", 0.3333, 0.1667, 0.3749], ["Si", 0.5, 0.5, 0.3749], ["Si", 0.6667, 0.8333, 0.3749], ["Si", 0.5, 1.0, 0.3749], ["Si", 0.6667, 0.3333, 0.3749], ["Si", 0.8333, 0.6667, 0.3749], ["Si", 0.8333, 0.1667, 0.3749], ["C", 0.1667, 0.6667, 0.3612], ["C", 0.3333, 0.0, 0.3612], ["C", 0.1667, 0.1667, 0.3612], ["C", 0.3333, 0.5, 0.3612], ["C", 0.5, 0.8333, 0.3612], ["C", 0.5, 0.3333, 0.3612], ["C", 0.6667, 0.6667, 0.3612], ["C", 0.8333, 0.0, 0.3612], ["C", 0.6667, 0.1667, 0.3612], ["C", 0.8333, 0.5, 0.3612], ["C", 0.0, 0.8333, 0.3612], ["C", 0.0, 0.3333, 0.3612], ["H", 0.1667, 0.6667, 0.3381], ["H", 0.3333, 0.0, 0.3381], ["H", 0.1667, 0.1667, 0.3381], ["H", 0.3333, 0.5, 0.3381], ["H", 0.5, 0.8333, 0.3381], ["H", 0.5, 0.3333, 0.3381], ["H", 0.6667, 0.6667, 0.3381], ["H", 0.8333, 0.0, 0.3381], ["H", 0.6667, 0.1667, 0.3381], ["H", 0.8333, 0.5, 0.3381], ["H", 0.0, 0.8333, 0.3381], ["H", 0.0, 0.3333, 0.3381], ["Si", 0.9975, 0.4973, 1.0], ["Si", 0.1699, 0.8331, 0.0006], ["Si", 0.9994, 0.0021, 0.0008], ["Si", 0.1663, 0.3326, 0.9991], ["Si", 0.3342, 0.6639, 0.9995], ["Si", 0.3317, 0.1656, 0.9988], ["Si", 0.5025, 0.4976, 0.9994], ["Si", 0.6655, 0.8312, 0.9998], ["Si", 0.5011, 0.9992, 0.9992], ["Si", 0.6663, 0.3321, 0.001], ["Si", 0.8321, 0.6667, 0.0001], ["Si", 0.8313, 0.1641, 0.9992], ["C", 0.1662, 0.6641, 0.013], ["C", 0.3345, 0.9997, 0.013], ["C", 0.1666, 0.1671, 0.0133], ["C", 0.3341, 0.4982, 0.0128], ["C", 0.4985, 0.8317, 0.0132], ["C", 0.4992, 0.3307, 0.0136], ["C", 0.6669, 0.6657, 0.0135], ["C", 0.8324, 0.9991, 0.0137], ["C", 0.6668, 0.1655, 0.0134], ["C", 0.8334, 0.5004, 0.0135], ["C", 0.0013, 0.834, 0.0128], ["C", 0.9988, 0.332, 0.0127], ["Si", 0.1667, 0.6661, 0.0543], ["Si", 0.3338, 0.0002, 0.0541], ["Si", 0.1669, 0.1671, 0.0542], ["Si", 0.3335, 0.4995, 0.054], ["Si", 0.4994, 0.8329, 0.0541], ["Si", 0.4995, 0.3326, 0.0542], ["Si", 0.6666, 0.6663, 0.0542], ["Si", 0.833, 0.0, 0.0543], ["Si", 0.6666, 0.1661, 0.0543], ["Si", 0.8332, 0.5001, 0.0545], ["Si", 0.0001, 0.8336, 0.0543], ["Si", 0.9996, 0.3329, 0.054], ["C", 0.1667, 0.5, 0.068], ["C", 0.3333, 0.8333, 0.068], ["C", 0.1667, 1.0, 0.068], ["C", 0.3333, 0.3333, 0.068], ["C", 0.5, 0.6667, 0.068], ["C", 0.5, 0.1667, 0.068], ["C", 0.6667, 0.5, 0.068], ["C", 0.8333, 0.8333, 0.068], ["C", 0.6667, 1.0, 0.068], ["C", 0.8333, 0.3333, 0.068], ["C", 0.0, 0.6667, 0.068], ["C", 0.0, 0.1667, 0.068], ["Si", 0.1667, 0.5, 0.1089], ["Si", 0.3333, 0.8333, 0.1089], ["Si", 0.1667, 1.0, 0.1089], ["Si", 0.3333, 0.3333, 0.1089], ["Si", 0.5, 0.6667, 0.1089], ["Si", 0.5, 0.1667, 0.1089], ["Si", 0.6667, 0.5, 0.1089], ["Si", 0.8333, 0.8333, 0.1089], ["Si", 0.6667, 1.0, 0.1089], ["Si", 0.8333, 0.3333, 0.1089], ["Si", 0.0, 0.6667, 0.1089], ["Si", 0.0, 0.1667, 0.1089], ["C", 0.1667, 0.6667, 0.1226], ["C", 0.3333, 0.0, 0.1226], ["C", 0.1667, 0.1667, 0.1226], ["C", 0.3333, 0.5, 0.1226], ["C", 0.5, 0.8333, 0.1226], ["C", 0.5, 0.3333, 0.1226], ["C", 0.6667, 0.6667, 0.1226], ["C", 0.8333, 0.0, 0.1226], ["C", 0.6667, 0.1667, 0.1226], ["C", 0.8333, 0.5, 0.1226], ["C", 0.0, 0.8333, 0.1226], ["C", 0.0, 0.3333, 0.1226], ["Si", 0.1667, 0.6667, 0.1634], ["Si", 0.3333, 0.0, 0.1634], ["Si", 0.1667, 0.1667, 0.1634], ["Si", 0.3333, 0.5, 0.1634], ["Si", 0.5, 0.8333, 0.1634], ["Si", 0.5, 0.3333, 0.1634], ["Si", 0.6667, 0.6667, 0.1634], ["Si", 0.8333, 0.0, 0.1634], ["Si", 0.6667, 0.1667, 0.1634], ["Si", 0.8333, 0.5, 0.1634], ["Si", 0.0, 0.8333, 0.1634], ["Si", 0.0, 0.3333, 0.1634], ["C", 1.0, 0.5, 0.1769], ["C", 0.1667, 0.8333, 0.1769], ["C", 0.0, 0.0, 0.1769], ["C", 0.1667, 0.3333, 0.1769], ["C", 0.3333, 0.6667, 0.1769], ["C", 0.3333, 0.1667, 0.1769], ["C", 0.5, 0.5, 0.1769], ["C", 0.6667, 0.8333, 0.1769], ["C", 0.5, 1.0, 0.1769], ["C", 0.6667, 0.3333, 0.1769], ["C", 0.8333, 0.6667, 0.1769], ["C", 0.8333, 0.1667, 0.1769], ["Si", 1.0, 0.5, 0.2178], ["Si", 0.1667, 0.8333, 0.2178], ["Si", 0.0, 0.0, 0.2178], ["Si", 0.1667, 0.3333, 0.2178], ["Si", 0.3333, 0.6667, 0.2178], ["Si", 0.3333, 0.1667, 0.2178], ["Si", 0.5, 0.5, 0.2178], ["Si", 0.6667, 0.8333, 0.2178], ["Si", 0.5, 1.0, 0.2178], ["Si", 0.6667, 0.3333, 0.2178], ["Si", 0.8333, 0.6667, 0.2178], ["Si", 0.8333, 0.1667, 0.2178], ["C", 0.1667, 0.6667, 0.2315], ["C", 0.3333, 0.0, 0.2315], ["C", 0.1667, 0.1667, 0.2315], ["C", 0.3333, 0.5, 0.2315], ["C", 0.5, 0.8333, 0.2315], ["C", 0.5, 0.3333, 0.2315], ["C", 0.6667, 0.6667, 0.2315], ["C", 0.8333, 0.0, 0.2315], ["C", 0.6667, 0.1667, 0.2315], ["C", 0.8333, 0.5, 0.2315], ["C", 0.0, 0.8333, 0.2315], ["C", 0.0, 0.3333, 0.2315], ["H", 0.1667, 0.6667, 0.2546], ["H", 0.3333, 0.0, 0.2546], ["H", 0.1667, 0.1667, 0.2546], ["H", 0.3333, 0.5, 0.2546], ["H", 0.5, 0.8333, 0.2546], ["H", 0.5, 0.3333, 0.2546], ["H", 0.6667, 0.6667, 0.2546], ["H", 0.8333, 0.0, 0.2546], ["H", 0.6667, 0.1667, 0.2546], ["H", 0.8333, 0.5, 0.2546], ["H", 0.0, 0.8333, 0.2546], ["H", 0.0, 0.3333, 0.2546], ["O", 0.0073, 0.5612, 0.6923], ["Sc", 0.7401, 0.8529, 0.8831], ["Nd", 0.6768, 0.1705, 0.8642], ["O", 0.6766, 0.3387, 0.9654], ["Sc", 0.9559, 0.1246, 0.831], ["O", 0.671, 0.851, 0.6283], ["O", 0.535, 0.0867, 0.818], ["O", 0.2898, 0.594, 0.6922], ["O", 0.1839, 0.9036, 0.8017], ["Sc", 0.2234, 0.0882, 0.7851], ["O", 0.1334, 0.2819, 0.9058], ["O", 0.5975, 0.8578, 0.8531], ["O", 0.524, 0.5187, 0.628], ["O", 0.0643, 0.1306, 0.793], ["Sc", 0.3907, 0.7463, 0.879], ["Sc", 0.9854, 0.1561, 0.9395], ["O", 0.2605, 0.8291, 0.862], ["Sc", 0.4262, 0.7873, 0.7117], ["O", 0.9921, 0.5012, 0.9634], ["O", 0.4952, 0.006, 0.6294], ["O", 0.9928, 0.0059, 0.6289], ["Nd", 0.4366, 0.4079, 0.7344], ["O", 0.5357, 0.7515, 0.9079], ["Nd", 0.626, 0.9932, 0.7828], ["Sc", 0.3827, 0.0676, 0.7262], ["O", 0.8343, 0.1748, 0.6275], ["O", 0.6623, 0.8322, 0.9652], ["O", 0.5392, 0.0299, 0.9029], ["O", 0.9146, 0.2592, 0.8614], ["Nd", 0.7168, 0.7471, 0.7478], ["O", 0.3669, 0.4912, 0.7896], ["Sc", 0.3345, 0.4044, 0.8276], ["O", 0.8393, 0.0216, 0.7436], ["O", 0.9995, 0.0047, 0.9646], ["O", 0.6929, 0.375, 0.8457], ["Sc", 0.8213, 0.4995, 0.9394], ["Nd", 0.0144, 0.7803, 0.8724], ["O", 0.8972, 0.8073, 0.7095], ["O", 0.6876, 0.8195, 0.7932], ["O", 0.2812, 0.8604, 0.7026], ["O", 0.4212, 0.2068, 0.7608], ["Nd", 0.5791, 0.3452, 0.8027], ["Nd", 0.3596, 0.4852, 0.9313], ["O", 0.7044, 0.3757, 0.9058], ["Nd", 0.8175, 0.4334, 0.6599], ["O", 0.4299, 0.3451, 0.8951], ["Nd", 0.0444, 0.0748, 0.7126], ["Sc", 0.1608, 0.6535, 0.9408], ["O", 0.5512, 0.5219, 0.8347], ["O", 0.9454, 0.9633, 0.8567], ["O", 0.1723, 0.9893, 0.7409], ["Sc", 0.0168, 0.8472, 0.9432], ["Sc", 0.6641, 0.0102, 0.6516], ["O", 0.3349, 0.6493, 0.6292], ["Sc", 0.101, 0.4339, 0.7139], ["Nd", 0.5025, 0.185, 0.9332], ["O", 0.159, 0.3281, 0.9634], ["Sc", 0.5419, 0.705, 0.8226], ["O", 0.6425, 0.5171, 0.762], ["Nd", 0.2145, 0.156, 0.8788], ["Nd", 0.7403, 0.751, 0.6661], ["O", 0.1272, 0.2871, 0.6836], ["Sc", 0.6245, 0.9388, 0.9357], ["Sc", 0.9718, 0.2112, 0.7657], ["O", 0.5418, 0.0068, 0.7356], ["O", 0.0034, 0.5013, 0.6294], ["O", 0.5102, 0.0052, 0.9636], ["O", 0.3224, 0.6536, 0.9636], ["O", 0.8552, 0.0485, 0.6796], ["O", 0.1681, 0.8255, 0.9643], ["O", 0.664, 0.1775, 0.6777], ["O", 0.8315, 0.1572, 0.9634], ["O", 0.8422, 0.6707, 0.964], ["Sc", 0.1132, 0.4036, 0.875], ["O", 0.174, 0.8519, 0.6283], ["O", 0.1674, 0.3351, 0.6261], ["Sc", 0.0046, 0.1751, 0.6483], ["O", 0.4067, 0.7829, 0.8014], ["O", 0.5696, 0.561, 0.6946], ["O", 0.7691, 0.6794, 0.883], ["O", 0.4783, 0.6946, 0.7441], ["Sc", 0.7383, 0.0984, 0.7114], ["Sc", 0.6287, 0.468, 0.8748], ["O", 0.5073, 0.493, 0.9645], ["O", 0.1664, 0.3121, 0.7411], ["O", 0.1515, 0.5916, 0.7473], ["O", 0.3469, 0.2206, 0.8211], ["O", 0.3246, 0.5695, 0.8518], ["O", 0.3369, 0.1791, 0.6285], ["O", 0.8422, 0.1752, 0.7998], ["O", 0.8169, 0.0077, 0.9129], ["O", 0.1479, 0.2759, 0.8473], ["O", 0.103, 0.9548, 0.9063], ["Nd", 0.1923, 0.7012, 0.6572], ["O", 0.4008, 0.2045, 0.6954], ["Sc", 0.3386, 0.906, 0.8232], ["Sc", 0.4691, 0.1613, 0.6542], ["Sc", 0.3153, 0.6234, 0.7723], ["O", 0.9989, 0.6697, 0.9175], ["O", 0.8984, 0.2827, 0.7284], ["O", 0.2172, 0.5851, 0.9044], ["O", 0.3286, 0.1614, 0.9638], ["Nd", 0.0661, 0.7385, 0.7279], ["Nd", 0.351, 0.4646, 0.66], ["O", 0.8294, 0.6488, 0.6321], ["O", 0.5913, 0.8735, 0.6864], ["O", 0.6359, 0.3109, 0.628]]}, "definitions": "The barrier for holes is the channel's valence edge less the insulator's, and that for electrons is the insulator's conduction edge less the channel's. By our own rule, the glass's valence edge passes over one filled level for every 20 anions, which in oxides usually puts it 0.2 to 0.7 eV under the highest, and with nitrogen can put it further. Its conduction edge passes over up to as many empty levels that are spread over fewer than ten atoms.", "run_times": ["r²SCAN and HSE06 on the channel's crystal in our DFT code (8 atoms): 8 s on 16 vCPUs (Intel Xeon).", "melt, quench and vibrations of the glass with PET-MAD, 6 runs (100 atoms): 1,866 to 2,410 s each on 4 vCPUs (AMD EPYC).", "r²SCAN relaxation of the glass in our DFT code, 6 runs (100 atoms): 158 to 537 s each on 16 vCPUs (AMD EPYC).", "levels of the glass in our DFT code, once with HSE06 and twice with dielectric-dependent PBE0, 6 runs (100 atoms): 248 to 1,832 s each on 16 vCPUs (AMD EPYC, Intel Xeon).", "melt and quench of the insulator on the channel with PET-MAD, 10 runs (275 atoms): 833 to 2,153 s each on 16 vCPUs (AMD EPYC, Intel Xeon).", "r²SCAN relaxation of the stack in our DFT code, 10 runs (371 atoms): 246 to 1,046 s each on 16 vCPUs (AMD EPYC, Intel Xeon)."]}